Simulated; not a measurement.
{"formula": "Rb4B9S9", "space_group": "P-1", "property": "elastic stiffness", "method": {"name": "r²SCAN, from the stresses under strains of about 1% with the atoms relaxed, at 0 K", "program": "dft", "known_error": "In our tests of r²SCAN on semiconductors and insulators without moments, the bulk modulus was typically 6% from the measured one (167 crystals), and the shear modulus 4%, mostly too high (57)."}, "notes": ["The constants are the independent ones, in Voigt's notation, with x along a and y in the plane of a and b.", "The first three moduli are a polycrystal's, as Hill's means of Reuss's and Voigt's bounds, and they give the sound speeds and the Debye temperature. The hydrostatic bulk modulus is a single crystal's, in the limit of zero pressure. The minimum conductivity is Cahill's estimate of what vibrations alone would carry in the same solid fully disordered, at high temperature, and isn't the crystal's.", "An elastically stable crystal can still have unstable vibrations.", "The remaining notes are on the crystal's structure and ground state.", "The gap in r²SCAN is typically 20 to 30% too narrow, by our tests."], "structure": {"cell": {"a": 10.089, "b": 10.194, "c": 10.687, "alpha": 91.57, "beta": 104.69, "gamma": 109.38}, "sites": [["Rb", "2i", 0.1144, 0.376, 0.1305], ["Rb", "2i", 0.1446, 0.007, 0.3728], ["Rb", "2i", 0.253, 0.6226, 0.4716], ["Rb", "2i", 0.3188, 0.3808, 0.7529], ["B", "2i", 0.135, 0.8179, 0.6862], ["B", "2i", 0.1675, 0.763, 0.1444], ["B", "2i", 0.3315, 0.9667, 0.0179], ["B", "2i", 0.368, 0.8558, 0.9122], ["B", "2i", 0.373, 0.0245, 0.8721], ["B", "2i", 0.4253, 0.2609, 0.2532], ["B", "2i", 0.438, 0.8636, 0.0839], ["B", "2i", 0.4503, 0.1416, 0.0211], ["B", "2i", 0.4902, 0.041, 0.1489], ["S", "2i", 0.0171, 0.2604, 0.4508], ["S", "2i", 0.0231, 0.6593, 0.2033], ["S", "2i", 0.1514, 0.9105, 0.0534], ["S", "2i", 0.2152, 0.7121, 0.7982], ["S", "2i", 0.2209, 0.0121, 0.7246], ["S", "2i", 0.3394, 0.7246, 0.1707], ["S", "2i", 0.4038, 0.3754, 0.3661], ["S", "2i", 0.4057, 0.2915, 0.0794], ["S", "2i", 0.4738, 0.1076, 0.3053]], "relaxed_in": "r²SCAN", "starting_structure": "a measured one from the Crystallography Open Database"}, "values": {"bulk_modulus_GPa": 15.1, "shear_modulus_GPa": 6.5, "young_modulus_GPa": 17.1, "poisson_ratio": 0.31, "elastically_stable": true, "elastic_constants_GPa": {"C11": 27.9, "C12": 13.1, "C13": 10.3, "C22": 26.6, "C23": 10.0, "C33": 22.4, "C44": 8.4, "C55": 5.2, "C66": 8.0, "C14": 1.2, "C15": -0.3, "C16": 2.5, "C24": 0.8, "C25": 0.1, "C26": 4.8, "C34": 3.4, "C35": 2.1, "C36": -0.7, "C45": -2.0, "C46": 0.7, "C56": -0.7}, "density_g_per_cm3": 2.43, "hydrostatic_bulk_modulus_GPa": 14.3, "bulk_modulus_bounds_GPa": [14.3, 16.0], "shear_modulus_bounds_GPa": [5.8, 7.2], "universal_anisotropy_index": 1.3, "bulk_over_shear_modulus": 2.32, "young_moduli_along_x_y_z_GPa": [19.6, 16.7, 13.8], "linear_compressibilities_along_x_y_z_per_TPa": [15.9, 20.7, 33.2], "longitudinal_sound_speed_km_per_s": 3.13, "transverse_sound_speed_km_per_s": 1.64, "mean_sound_speed_km_per_s": 1.83, "debye_temperature_K": 193, "minimum_lattice_thermal_conductivity_W_per_m_K": 0.45}, "ground_state": {"method": "r²SCAN", "program": "dft", "energy_above_hull_meV_per_atom": 0, "magnetic_order": "none"}, "run_times": {"this_property": ["r²SCAN relaxation in a fixed cell for the elastic constants, 2 runs (44 atoms, 3×3×3 k-mesh): 4 s (3 steps) and 5 s (5 steps) on one H100 GPU.", "r²SCAN relaxation in a fixed cell for the elastic constants, 11 runs (44 atoms, 3×3×3 k-mesh): from 34 s to 90 s (both of those: 5 steps) on 16 vCPUs, summing to 9.6 min.", "Together these used 2.6 vCPU-hours and 9 s of an H100."]}}